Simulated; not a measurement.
{"formula": "NaGeBr3", "space_group": "R3c", "property": "band gap", "method": {"name": "HSE06, without phonons or spin–orbit coupling, but for the values that name the coupling", "program": "dft", "known_error": "In our tests on 31 oxides and halides of Zn, Cd, Ga, In, Ge, Sn or Sb, HSE06's gap was nearly always narrower than the measured one, by 0.55 eV on average."}, "notes": ["If this is a halide perovskite, its gap with the coupling is far too narrow: in our tests by 0.5 eV with germanium, and in static cubic cells by 1.1 to 2.1 with tin and 1.5 with lead.", "Coordinates of k are in the reciprocal axes of the conventional cell."], "caution": "The crystal's structure or ground state is in some doubt; see the notes after the results.", "values": {"band_gap_eV": 2.75, "gap_type": "indirect", "valence_top_at": "Γ", "conduction_bottom_at": "zone-boundary point k = (0, 0.5, 1)", "least_direct_gap_eV": 2.84, "least_direct_gap_at": "Γ", "band_gap_with_spin_orbit_eV": 2.72}, "structure": {"cell": {"a": 7.044, "c": 20.654}, "sites": [["Na", "6a", 0, 0, 0], ["Ge", "6a", 0, 0, 0.1947], ["Br", "18b", 0.0095, 0.3571, 0.4228]], "relaxed_in": "r²SCAN+rVV10", "starting_structure": "a calculated one from the Alexandria database"}, "ground_state": {"method": "r²SCAN+rVV10", "program": "dft", "energy_above_hull_meV_per_atom": 19, "band_gap_eV": 2.32, "magnetic_order": "none"}, "notes_on_the_results": {"notes": ["The gap with spin–orbit coupling is HSE06's, less the 0.03 eV that the coupling takes from the gap in r²SCAN on this structure.", "The remaining notes are on the crystal's structure and ground state.", "Another structure of this formula, one built by analogy with a form of RbGeBr₃, in space group Pna2_1, lies 12 meV per atom below the crystal."]}, "run_times": {"this_property": ["HSE06 single point with band energies (10 atoms, 50 k-points, bands at 1 k-point): 23 s on 16 vCPUs (Intel Xeon).", "r²SCAN single point, 2 runs (10 atoms): 13 s (50 k-points) and 29 s (162 k-points) on 4 vCPUs (Intel Xeon).", "r²SCAN single point with band energies, 2 runs (10 atoms, 50 k-points): 19 s (bands at 9 k-points) and 22 s (bands at 29 k-points) on 4 vCPUs (Intel Xeon).", "r²SCAN+SOC single point with band energies (10 atoms, 50 k-points, with a search for the band edges over many further k-points): 29 s on 16 vCPUs (Intel Xeon).", "Together these used 19 vCPU-minutes.", "Of these, the runs added for a study of the band edges with spin–orbit coupling (methods run: r²SCAN, r²SCAN+SOC) used 13 vCPU-minutes.", "A calculation may also rest on runs that weren't added for it."]}}